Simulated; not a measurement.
{"formula": "V2AlC", "space_group": "P6_3/mmc", "property": "sound speeds, the Debye temperature, and rough estimates of the thermal conductivity", "method": {"name": "Christoffel's equation for sound, starting from the crystal as relaxed in optB86b-vdW", "program": "VASP 6.6.1", "run_in": "optB86b-vdW", "by_quantity": ["Debye temperature, longitudinal speed of sound, transverse speed of sound: optB86b-vdW, from the elastic constants"], "in_general": "The elastic constants, from strained cells in the ground state's own method, give the speeds and the Debye temperature. Cahill's model gives the conductivity of a glass, and Slack's formula a rough one for the crystal, with no scattering calculated and the anharmonicity guessed from Poisson's ratio. In our test on 51 measured crystals, with r²SCAN's elastic constants, Slack's was typically off by a factor of 2.6, either way. The ground state's own program gives the stresses. Our own scripts fit the elastic constants to them, and apply the published formulas."}, "structure": {"cell": {"a": 2.893, "c": 13.076}, "sites": [["V", "4f", "1/3", "2/3", 0.5856], ["Al", "2c", "1/3", "2/3", 0.25], ["C", "2a", 0, 0, 0]], "relaxed_in": "optB86b-vdW", "starting_structure": "a calculated one from the Materials Project"}, "values": {"longitudinal_sound_speed_of_a_polycrystal_in_km/s": 8.52, "shear_sound_speed_of_a_polycrystal_in_km/s": 5.23, "Debye_mean_of_the_sound_speeds_in_km/s": 5.77, "highest_sound_speed_in_any_direction_in_km/s": 8.73, "lowest_sound_speed_in_any_direction_in_km/s": 4.81, "acoustic_impedance_of_a_polycrystal_in_MRayl": 42.1, "Debye_temperature_from_the_elastic_constants_in_K": 753, "least_lattice_thermal_conductivity_at_300_K_by_Cahill's_model_in_W/(m_K)": 1.47, "lattice_thermal_conductivity_at_300_K_by_Slack's_formula_in_W/(m_K)": null}, "notes_on_the_results": {"notes": ["Sound, from the elastic constants by VASP's optB86b-vdW: in a polycrystal 8.52 km/s lengthwise and 5.23 in shear, from a bulk modulus of 178 GPa, a shear modulus of 135 GPa and a density of 4.94 g/cm³. Its acoustic impedance is 42.1 MRayl.", "The three waves' speeds in km/s are 8.35, 5.56 and 5.21 along a; 8.17, 5.56 and 5.56 along c. Over all directions they range from 4.81 to 8.73.", "Debye temperature: 753 K, from a mean speed of 5.77 km/s, which is over the single crystal's directions and weights the slowest waves most.", "Cahill's model gives 1.47 W/(m K) at 300 K for the conductivity that its lattice would have as a glass, which is roughly the least that it could have.", "In optB86b-vdW it is a metal, whose electrons carry and scatter heat, so Slack's estimate is left out."]}, "run_times": {"this_calculation": ["The learned potential PET-OMat, finite-difference Hessian to precondition DFT's relaxation, 4 runs (8 atoms): 9 s each on 4 vCPUs (AMD EPYC), summing to 36 s.", "VASP, optB86b-vdW relaxation in a fixed cell for the elastic constants, 4 runs (8 atoms, 3,174 k-points): from 5.9 min (2 steps) to 46 min (3 steps) on 16 vCPUs, summing to 93 min.", "Together these used 25 vCPU-hours."]}}